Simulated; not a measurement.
{"formula": "TiGeO3", "space_group": "R-3", "property": "Bader charges", "method": {"name": "r²SCAN+U+rVV10 (U = 1.4 eV on Ti), with Bader's analysis of the density", "program": "our DFT code", "known_error": "In our tests on over 100 crystals, our DFT code's and VASP's mean charges of an element differed by 0.01 e in the median, and by about 0.3 e at most, in perchlorates, where our DFT code's match a calculation with all the electrons."}, "notes": ["A Bader charge is not an oxidation state: in a salt it's usually smaller, and in an alloy it also counts how the atoms share the space.", "Our own script averages the atoms' charges, and gives any maximum of the density on a bond between two like atoms of a non-metal or metalloid to those atoms.", "The remaining notes are on the crystal's structure and ground state.", "In our tests on oxides, the gap in r²SCAN with a U missed measured ones by 0.5 eV on average, and was about as often too wide as too narrow."], "values": {"mean_charges_e": {"Ti": 2.36, "Ge": 1.39, "O": -1.25}, "mean_basin_volumes_Å3": {"Ti": 6.7, "Ge": 20.4, "O": 13.7}}, "structure": {"cell": {"a": 4.975, "c": 19.351}, "sites": [["Ti", "6c", 0, 0, 0.1708], ["Ge", "6c", 0, 0, 0.3949], ["O", "18f", 0.0019, 0.34, 0.5547]], "relaxed_in": "r²SCAN+U+rVV10 (U = 1.4 eV on Ti)", "starting_structure": "a calculated one from the Materials Project"}, "ground_state": {"method": "r²SCAN+U+rVV10", "program": "our DFT code", "energy_above_hull_meV_per_atom": 119, "magnetic_order": "none"}, "run_times": {"this_property": ["Our DFT code, r²SCAN+U+rVV10 single point with Bader charges (10 atoms, 320 k-points): 26 s on 4 vCPUs (AMD EPYC)."]}}